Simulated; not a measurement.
{"formula": "Nd3Os", "space_group": "Pnma", "property": "relaxed structure and formation energy", "method": {"name": "r²SCAN", "program": "our DFT code", "known_error": "On compounds of trivalent lanthanides with 4f in the core in our tests, it missed measured volumes by 1.5% and five formation enthalpies by 0.1 eV per atom on average. Its competing phases and elements may have used one too. Put on one zero, their energies agreed within 0.13 meV per atom in nine of ten, but about one magnetic run in fifty ended in another state."}, "notes": ["A learned potential took the relaxation's first steps, and DFT finished it. No distortion of lower symmetry was looked for, except any that an order of spins or orbitals brings, so the crystal may be unstable against one.", "The values with spin–orbit coupling rest on a further run, with no atom moved. All the others leave it out. In our tests on six compounds, our DFT code and VASP differed by 0.01 eV per atom on average in the coupling's effect on the formation energy. The coupling's change in the states at the Fermi level is from a coarse mesh of k-points, which in our tests left it up to 0.06 per eV per atom off.", "The hull is built from a list of measured and predicted phases of these elements, in the same method. Most of those were relaxed by a learned potential and then loosely by DFT, which in a few left the potential's cell as it was.", "The states at the Fermi level are averaged over about 0.1 eV.", "A label such as Nd1 counts that element's sites, in the structure's order.", "The formation energy is relative to double hcp Nd and hcp Os.", "Our list of phases has no other structure of this formula, so none was compared.", "Nd is calculated as trivalent, with its 4f electrons held in the core, so their moment and levels are left out. Its PAW file is pslibrary's, regenerated with an added f projector that was set by agreement with VASP.", "Holding 4f in the core leaves false steps in formation energy from one lanthanide to the next. The energy above the hull mostly cancels these steps. A frozen 4f shell overstates the lanthanides' contraction. In our r²SCAN tests against measured cells, insulators' volumes were typically 2% too large with Pr or Nd and 1 to 2% too small with Dy to Tm, against 0.5% too large with Y, La or Lu.", "Its values with spin–orbit coupling are our DFT code's without it, plus the changes that VASP finds in r²SCAN, since our DFT code can't add it with our PAW files that hold 4f electrons in the core."], "values": {"formation_energy_eV_per_atom": -0.122, "energy_above_hull_meV_per_atom": 0, "band_gap_eV": 0.0, "states_at_fermi_level_per_eV_per_atom": 0.87, "unenhanced_sommerfeld_coefficient_mJ_per_K2_per_mol_of_atoms": 2.05, "density_g_per_cm3": 8.74, "volume_Å3_per_atom": 29.58, "magnetic_order_without_4f_moments": "none", "formation_energy_with_spin_orbit_eV_per_atom": -0.136, "band_gap_with_spin_orbit_eV": 0.0, "states_at_fermi_level_with_spin_orbit_per_eV_per_atom": 0.86, "dimensions_of_bonding": 3, "is_polar": false, "nearest_neighbours_Å": {"Nd–Os": 2.82}, "neighbours": {"Nd1": "2 Os at 2.82 and 2.92 Å (139° apart) and 8 Nd at 3.66 to 3.88 Å", "Nd2": "3 Os (1 at 2.89, 1 at 3.03 and 1 at 3.39 Å) and 10 Nd at 3.52 to 3.88 Å", "Os": "8 Nd at 2.82 to 3.39 Å"}, "lowest_mixture_of_other_formulas": [{"formula": "Nd5Os2", "space_group": "C2/c", "share_of_atoms": 0.875, "formation_energy_eV_per_atom": -0.134, "structure_is_by_analogy": true}, {"formula": "Nd", "share_of_atoms": 0.125}], "energy_above_that_mixture_meV_per_atom": -4}, "structure": {"cell": {"a": 7.474, "b": 9.602, "c": 6.596}, "sites": [["Nd", "4c", 0.047, 0.25, 0.1379], ["Nd", "8d", 0.1732, 0.0669, 0.6726], ["Os", "4c", 0.3887, 0.25, 0.9568]], "relaxed_in": "r²SCAN", "before_relaxation": {"source": "a calculated one from the Materials Project", "space_group": "Pnma", "cell": {"a": 7.471, "b": 9.597, "c": 6.592}, "sites": [["Nd", "4c", 0.0466, 0.25, 0.1379], ["Nd", "8d", 0.1726, 0.0666, 0.6734], ["Os", "4c", 0.3882, 0.25, 0.957]]}}, "notes_on_the_results": {"notes": ["The relaxed crystal is itself among the listed phases, one from the Materials Project, and the Materials Project or the COD lists a sample in its space group.", "No lower state came from starting with parallel or opposed spins."]}, "run_times": {"relaxation_and_ground_state": ["Our DFT code, r²SCAN single point, 2 runs (16 atoms): 15 s (72 k-points, light settings) and 59 s (24 k-points, spin-polarised) on 4 vCPUs (AMD EPYC).", "Our DFT code, r²SCAN single point, 17 runs (16 atoms): from 14 s to 45 s (both of those: 72 k-points, spin-polarised, light settings) on 16 vCPUs, summing to 6.4 min.", "Our DFT code, r²SCAN relaxation (16 atoms, 90 k-points, 6 steps): 23 s on 16 vCPUs (AMD EPYC).", "Our DFT code, r²SCAN single point with band energies (16 atoms, 96 k-points, bands at 114 k-points): 27 s on 16 vCPUs (AMD EPYC)."]}}